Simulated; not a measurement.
{"formula": "RhPdGa", "space_group": "I4mm", "property": "orbital make-up of the electronic states", "method": {"name": "r²SCAN, with Löwdin's projections of the states", "program": "our DFT code", "known_error": "In our tests on 61 crystals, our DFT code and VASP agreed within 0.05 eV on a centre and 1 point on a share nine times in ten, but another choice of orbitals often changes a share by 10 to 60% of itself, and typically moves a centre by 0.1 eV, or by 0.3 for an early metal's d and 0.7 for a metal's p."}, "notes": ["Our DFT code projects the states on free atoms' orbitals, made orthogonal by Löwdin's method, and our own script averages over energy, so counts and shares are approximate.", "A shell's centre is the mean energy of the middle 80% of its filled states, over all its element's atoms, and its marks are the means around their 10% and 90% points. Its count includes its share of the bonds, so a formally empty shell has one too.", "Energies are from the Fermi level, and states are counted down to −12 eV, or −17 for Ga 4s and Ga 4p. A shell may have gaps between its marks, so its centre is a mean and needn't be a level. Weight in a distant band can pull a mark far out, and the centre too.", "Densities of states are of both spins, and are converged to about 5%, except beside narrow peaks and in dips. Those at the Fermi level are averaged over about 0.1 eV, so beside a steep edge they take in its tail.", "The rest of the states lies in shells that aren't named, such as most elements' outer s, or in no orbital, as between the atoms. Most metals' empty p shells aren't projected on, so their neighbours' counts and shares take in part of that weight."], "values": {"filled_shells": {"Rh 4d": {"electrons_per_atom": 8.4, "centre_eV": -2.2, "lower_mark_eV": -4.6, "upper_mark_eV": -0.5}, "Pd 4d": {"electrons_per_atom": 9.3, "centre_eV": -3.11, "lower_mark_eV": -4.9, "upper_mark_eV": -1.1}, "Ga 4s": {"electrons_per_atom": 1.0, "centre_eV": -7.55, "lower_mark_eV": -9.8, "upper_mark_eV": -3.1}, "Ga 4p": {"electrons_per_atom": 2.0, "centre_eV": -4.3, "lower_mark_eV": -8.0, "upper_mark_eV": -1.3}}, "states_at_the_fermi_level_per_eV_per_atom": 0.5, "mean_states_per_eV_per_atom_in_ranges_from_the_fermi_level": {"−1.5 to 0 eV": 1.06, "−0.3 to 0 eV": 0.61, "0 to 0.3 eV": 0.44, "0 to 1.5 eV": 0.35}, "shares_at_the_fermi_level_percent": {"Rh 4d": 51, "Pd 4d": 24, "Ga 4p": 13, "Ga 4s": 3, "the rest": 9}, "states_at_the_fermi_level_per_eV_per_atom_of_its_element": {"Rh 4d": 0.78, "Pd 4d": 0.36, "Ga 4s": 0.052, "Ga 4p": 0.19}}, "structure": {"cell": {"a": 2.914, "c": 9.978}, "sites": [["Rh", "2a", 0, 0, 0], ["Pd", "2a", 0, 0, 0.305], ["Ga", "2a", 0, 0, 0.6456]], "relaxed_in": "r²SCAN", "starting_structure": "a calculated one from the Alexandria database"}, "ground_state": {"method": "r²SCAN", "program": "our DFT code", "energy_above_hull_meV_per_atom": 83, "magnetic_order": "none"}, "notes_on_the_results": {"notes": ["Within 1.5 eV of the Fermi level the density of states, per eV and atom and averaged over about 0.1 eV, is highest (1.62) at −0.60 eV. It stays above half of that from −1.28 to −0.28 eV. Within 1.5 eV of the Fermi level it is lowest (0.24) at +1.10 eV."]}, "run_times": {"this_property": ["Our DFT code, r²SCAN single point with density of states (3 atoms, 13×13×13 k-mesh, 23×23×23 k-mesh for the density of states): 49 s on 4 vCPUs (AMD EPYC)."]}}